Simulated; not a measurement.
{"molecule": "Se(NH2)2", "what": "The cross section and rate for the ionisation of diamidoselenium by electrons, with its polarisability, in the gas", "formula": "H4N2Se", "ligands": {"NH2": "amido"}, "about": "Each species is calculated as one molecule in vacuum, in its lowest form found. Molecules are chosen to fill series, and some have never been made.", "series": ["The ions of M(NH2)2, in the gas", "The ions of Se(NH2)X, in the gas", "The ions of SeX2, in the gas", "The ions of SeH₂₋ₙ(NH2)ₙ, in the gas", "The ions of SeCl₂₋ₙ(NH2)ₙ, in the gas", "The ions of SeBr₂₋ₙ(NH2)ₙ, in the gas", "The ions of Se(NH2)₂₋ₙ(NEtMe)ₙ, in the gas", "The ions of Se(NH2)₂₋ₙ(OiPr)ₙ, in the gas"], "method": {"structure": "The lowest form found of the neutral, a singlet, from starts that the learned potential OrbMol-v2 proposed. It was relaxed in ωB97X-D3(BJ), in PySCF.", "cross_section": "The binary-encounter-Bethe (BEB) model of Kim and Rudd (Phys. Rev. A 50, 3954), a formula with no fitted constant, on the binding and kinetic energies of Hartree–Fock orbitals from PySCF 2.15.1. Those are in def2-TZVP. The level with the largest share (95%) of the orbital that ωB97X-D3(BJ)'s ion lacks is moved to ωB97M-V's vertical ionisation energy, as is any that lies above that, and the others keep Hartree–Fock's energies, which are often too deep. The rates depend strongly on those levels, so they're rougher than the peak. It's the total over all the ions that a collision gives, but leaves out excitation followed by autoionisation. Orbitals of like energies are listed together. Atoms beyond Ne have that basis uncontracted, and SBKJC core potentials, after Huo and Kim (Chem. Phys. Lett. 319, 576). Ionisation from those cores is left out.", "on_G₀W₀'s_levels": "The same sum, on ωB97X-D3(BJ)'s orbitals in that basis, with their binding energies from PySCF's G₀W₀ (density-fitted, by analytic continuation), and with no level moved. Each estimates a band of the photoelectron spectrum, without spin–orbit coupling, though beyond about 20 eV a real band often breaks up into satellites. Levels that DFT puts deeper than 40 eV only keep DFT's energies, and are marked so. A level's make-up is Löwdin's, in the free atoms' orbitals.", "dipole_and_polarisability": "ωB97M-V without its VV10 term, in PySCF, with all electrons in x2c-TZVPPall and diffuse functions. The polarisability is the electronic part alone, from the dipole in small static fields."}, "checks_against_measurements": ["On 13 measured peak cross sections of main-group molecules (etchants, CO2 and halides of Si, Ga, Ge and Sn), BEB on Hartree–Fock's levels is off by a mean of 1.54 Å² (20.6%), and it misses the limits that were set beforehand (20% in values, 50% in their differences, and 85% of those with the right sign). Its mean signed error is -9.8%, and its largest is 3.71 Å². Its differences between related molecules are 38% off, and 10 of the 11 that are clearly not zero have the right sign. On those 13, BEB on G₀W₀'s levels is off by 22.7%, and misses the limits too. On 7 more (alcohols, oxides of nitrogen and C2H2), which are too few to judge, the two are off by 12.5% and 20.6%, or 16.1% and 19.5% with a rough value for SiMe4.", "The rates, and the cross sections away from the peak, aren't checked.", "On 240 measured photoelectron bands up to 20 eV, of 50 small closed-shell molecules with no metal (matched in order), G₀W₀ is off by a mean of 0.24 eV (1.6%) and at most 1.0 eV, which passes the limit of 3% that was set beforehand. On 58 measured first bands of closed shells, many with heavy atoms, G₀W₀ is off by a mean of 0.15 eV (1.3%) and at most 0.5 eV, which passes the limit of 3% that was set beforehand. Radicals' aren't checked.", "On 16 measured polarisabilities (of hydrides, halides, three metallocenes and OsO4), ωB97M-V is off by a mean of 0.31 Å³ (3.6%), which passes the limit of 6% that was set beforehand, as do its trends. It had no case like this one, so this counts as unchecked."], "vertical_ionisation_energy_eV": {"ωB97M-V": 8.87, "PBE0-D3(BJ)": 8.8, "r²SCAN-D4": 8.75, "B2GP-PLYP-D3(BJ)": 8.85, "CCSD(T)": 8.94}, "Hartree–Fock_orbitals_[binding_eV,kinetic_eV,electrons]": [[9.1, 18.6, 2, "moved to the ionisation energy"], [10.9, 44.7, 2], [12.1, 37.7, 2], [13.4, 30.8, 2], [16.6, 34.2, 2], [18.0, 36.3, 2], [18.5, 33.5, 2], [23.5, 24.6, 2], [30.9, 49.9, 2], [32.3, 40.9, 2], [423.6, 601.9, 4]], "BEB_cross_section_Å²": {"10 eV": 0.271, "12 eV": 0.844, "15 eV": 2.02, "20 eV": 3.89, "30 eV": 6.58, "50 eV": 8.73, "70 eV": 9.12, "100 eV": 8.78, "200 eV": 6.87, "500 eV": 3.99, "1000 eV": 2.41}, "its_peak": {"eV": 70, "Å²": 9.12}, "BEB_rate_coefficient_for_Maxwellian_electrons_m³_per_s": {"kT = 2 eV": {"value": 4.2e-16, "with_the_methods'_highest_and_lowest_ionisation_energies": [4e-16, 4.5e-16]}, "kT = 3 eV": {"value": 2.8e-15, "with_the_methods'_highest_and_lowest_ionisation_energies": [2.7e-15, 2.9e-15]}, "kT = 5 eV": {"value": 1.5e-14, "with_the_methods'_highest_and_lowest_ionisation_energies": [1.5e-14, 1.6e-14]}, "kT = 10 eV": {"value": 7e-14, "with_the_methods'_highest_and_lowest_ionisation_energies": [6.9e-14, 7.1e-14]}}, "on_G₀W₀'s_levels": {"G₀W₀_levels_[binding_eV,kinetic_eV,electrons,make-up]": [[8.9, 19.1, 2, "93% Se 4p"], [9.8, 45.9, 2, "98% N 2p"], [11.2, 42.4, 2, "70% N 2p"], [12.6, 28.0, 2, "45% N 2p, 43% Se 4p"], [15.5, 34.7, 2, "64% N 2p, 24% Se 4p"], [16.8, 37.0, 2, "66% N 2p, 32% H 1s"], [17.2, 33.8, 2, "63% N 2p, 29% H 1s"], [21.0, 26.7, 2, "49% Se 4s, 30% N 2p"], [26.9, 50.9, 2, "63% N 2s, 27% H 1s"], [28.0, 39.6, 2, "52% N 2s, 21% H 1s"], [392.3, 601.4, 4, "100% N 1s", "DFT's"]], "BEB_cross_section_Å²": {"10 eV": 0.281, "12 eV": 1.04, "15 eV": 2.39, "20 eV": 4.53, "30 eV": 7.49, "50 eV": 9.77, "70 eV": 10.1, "100 eV": 9.69, "200 eV": 7.53, "500 eV": 4.35, "1000 eV": 2.62}, "its_peak": {"eV": 68, "Å²": 10.1}, "BEB_rate_coefficient_for_Maxwellian_electrons_m³_per_s": {"kT = 2 eV": 4.9e-16, "kT = 3 eV": 3.3e-15, "kT = 5 eV": 1.8e-14, "kT = 10 eV": 8e-14}, "agreement": "Its first level, at 8.88 eV, is within 1% of ωB97M-V's vertical ionisation energy. Its peak is 11% above that on Hartree–Fock's levels, and its rate at kT = 3 eV is 18% above theirs."}, "in_ωB97M-V": {"dipole_moment_D": 2.55, "mean_polarisability_Å³": 7.25}, "atoms_in_ωB97X-D3(BJ)_Å": "Se 0.000 0.000 0.000; N 0.883 -1.336 0.879; H 1.379 -1.032 1.704; H 0.311 -2.146 1.071; N -1.320 0.609 1.106; H -0.982 1.048 1.951; H -2.033 -0.077 1.307", "run_times": ["ωB97X-D3(BJ) relaxations of a neutral species, with its vibrations, and its single points in four functionals and with spin–orbit coupling, and its ions at that structure, its Hartree–Fock orbitals and its dipole in small fields, in PySCF (7 atoms): 215 s on 4 vCPUs (AMD EPYC).", "ωB97X-D3(BJ) single points of a neutral and its cation, with the neutral's Hartree–Fock orbitals and G0W0 levels, in PySCF (7 atoms): 25 s on 4 vCPUs (AMD EPYC)."]}